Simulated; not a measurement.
{"subject": "Segregation of Cl in place of Al to the Σ3 (112)[1-10] symmetric tilt boundary of Al3Sc (L12)", "series": ["Guests in place of Al at the Σ3 (112)[1-10] symmetric tilt boundary of Al3Sc (L12), in which the guest changes", "Cl in place of Al at the grain boundaries of Al3Sc (L12), in which the boundary changes"], "method": "Plane-wave PAW r²SCAN, at a cutoff of 360 eV, with no spin–orbit coupling, zero-point energy or entropy. The periodic cell has 240 sites and one guest for every 1.64 nm² of the boundary, 13.6 Å from its images. Its size is fixed, and its second boundary, whose atoms are held, is 12.8 Å away. The learned potential PET-MAD proposed forms at the boundary from 87 starts. r²SCAN relaxed 7 of those forms, mostly the likeliest to be lowest. The perfect crystal, in a cell of 108 sites, was searched likewise. Throughout, the perfect crystal included, the guest replaces one Al atom. It may prefer another sort of site, which isn't compared here. A guest beside a vacancy wasn't tried, and a large one may lie lower there. Relaxations ran to 0.015 eV/Å, looser than the program's default, on 2 k-points with a Gaussian smearing of 0.25 eV. Each energy is a single point on 15 k-points, at a smearing of 0.15 eV, with a search for lower electronic states, extrapolated to no smearing. In those the program solves a few k-points and interpolates to the rest, which isn't its default, and the search's trials take a coarser mesh. The other cells' meshes are about as dense. The other methods are such single points on r²SCAN's lowest structures, scaled to their own volume of Al3Sc: PBEsol (390 eV, lengths × 0.9961) and RPBE (390 eV, lengths × 1.0128). Neighbours are an element's atoms up to 1.25 times as far as its nearest. A Bader charge is left out where the program warned that the basins are ill-defined. A segregation energy is a form's energy less that of the guest's lowest form in the perfect crystal, so a negative one means that the boundary binds it. Whether the guest would dissolve or precipitate isn't tested.", "known_errors": "In our tests on 6 cases in conducting compounds, twice the area moved the lowest segregation energy by 0.03 eV on average (3% of the mean size, and at most 0.05 eV), and the change in the work of separation by 0.02 eV on average (2% of the mean size, and at most 0.03 eV). Harder searches on other potentials found a form over 0.05 eV lower, in the bulk or at the boundary, in 1 of 20 random cases, and on the faces in 1 of 20. The wider cells were of NiAl, RuAl and TiN, the searches were in those, ZrN and TaN, and neither had a silicide or an antisite.", "lab_check": "Too few measurements could be compared to pass or fail our segregation energies in conducting compounds. Against the only one, a loosely measured free energy in NiAl, r²SCAN bound the guest too strongly, by 438% of the measured size.", "clean_boundary": {"method": "r²SCAN", "crystal": "L12", "sigma": 3, "disorientation_deg": 60.0, "energy_J_m2": 0.94, "excess_volume_A": 0.29, "roomiest_hole_radius_A": 2.17, "roomiest_hole_radius_in_the_bulk_A": 2.04, "repeat_in_coincidence_cells": 2, "found_by": "A search of 9,263 trials on interatomic potentials, ranked by the learned PET-MAD, varied the grains' slide, the boundary's number of atoms and its repeat, at the crystal's composition. r²SCAN relaxed the lowest candidates, and this is the lowest of those that ended soundly, or the simplest that ties with it. Another form lies within 3% of its energy."}, "in_the_perfect_crystal": [{"form": "in place of Al", "r²SCAN": {"site_without_the_guest": {"neighbours": "4 Sc at a mean 2.89 Å and 8 Al at a mean 2.89 Å", "Voronoi_volume_A3": 17.1}, "guest_off_that_site_A": 0.39, "guest_to_neighbours_A": {"Al": [2.74, 2.76, 2.87, 2.88, 3.19, 3.21, 3.28, 3.29], "Sc": [2.74, 2.84, 2.89, 3.0]}, "guest_Voronoi_volume_A3": 18.1, "largest_move_of_the_host_A": 0.17, "guest_Bader_charge_e": -1.0}}], "at_the_boundary": [{"form": "in place of Al, 0.9 Å from the plane", "such_places_per_nm2": 1.22, "r²SCAN": {"site_without_the_guest": {"neighbours": "3 Sc at a mean 2.91 Å and 10 Al at a mean 3.05 Å", "Voronoi_volume_A3": 18.5}, "guest_off_that_site_A": 0.5, "guest_to_neighbours_A": {"Sc": [2.65, 2.65, 2.74], "Al": [2.77, 2.77, 3.19, 3.19, 3.3, 3.3, 3.43, 3.43]}, "guest_Voronoi_volume_A3": 19.6, "largest_move_of_the_host_A": 0.31, "guest_Bader_charge_e": -0.94, "segregation_energy_eV": -1.52}}, {"form": "in place of Al, 0.4 Å from the plane", "such_places_per_nm2": 2.44, "r²SCAN": {"site_without_the_guest": {"neighbours": "6 Al at a mean 2.80 Å and 4 Sc at a mean 2.84 Å", "Voronoi_volume_A3": 17.3}, "guest_off_that_site_A": 0.44, "guest_to_neighbours_A": {"Sc": [2.52, 2.58, 2.67, 2.69], "Al": [2.84, 2.91, 3.13, 3.18, 3.2, 3.31, 3.54]}, "guest_Voronoi_volume_A3": 18.1, "largest_move_of_the_host_A": 0.2, "segregation_energy_eV": -1.47}}, {"form": "in place of Al, 0.3 Å from the plane", "such_places_per_nm2": 2.44, "r²SCAN": {"site_without_the_guest": {"neighbours": "7 Al at a mean 2.82 Å and 3 Sc at a mean 2.80 Å", "Voronoi_volume_A3": 17.1}, "guest_to_neighbours_A": {"Sc": [2.57, 2.69, 2.76], "Al": [2.58, 2.86, 3.0, 3.08, 3.14, 3.14]}, "guest_Voronoi_volume_A3": 18.3, "largest_move_of_the_host_A": 0.27, "guest_Bader_charge_e": -1.02, "segregation_energy_eV": -1.32}}, {"form": "in place of Al, 1.3 Å from the plane (the roomiest site)", "such_places_per_nm2": 2.44, "r²SCAN": {"site_without_the_guest": {"neighbours": "7 Al at a mean 2.92 Å and 4 Sc at a mean 3.08 Å", "Voronoi_volume_A3": 18.9}, "guest_off_that_site_A": 0.99, "guest_to_neighbours_A": {"Al": [2.51, 2.94, 3.0, 3.05], "Sc": [2.58, 2.68]}, "guest_Voronoi_volume_A3": 20.3, "largest_move_of_the_host_A": 0.26, "guest_Bader_charge_e": -0.98, "segregation_energy_eV": -1.27}}, {"form": "in place of Al, 0.9 Å from the plane", "such_places_per_nm2": 2.44, "r²SCAN": {"site_without_the_guest": {"neighbours": "8 Al at a mean 2.86 Å and 3 Sc at a mean 3.00 Å", "Voronoi_volume_A3": 17.8}, "guest_off_that_site_A": 0.37, "guest_to_neighbours_A": {"Al": [2.71, 2.86, 2.86, 3.12, 3.22, 3.27, 3.29, 3.34], "Sc": [2.79, 2.82, 2.97]}, "guest_Voronoi_volume_A3": 19.9, "largest_move_of_the_host_A": 0.28, "guest_Bader_charge_e": -0.96, "segregation_energy_eV": -1.19}}, {"form": "in place of Al, 1.1 Å from the plane", "such_places_per_nm2": 2.44, "r²SCAN": {"site_without_the_guest": {"neighbours": "7 Al at a mean 2.84 Å and 4 Sc at a mean 2.99 Å", "Voronoi_volume_A3": 17.8}, "guest_off_that_site_A": 0.93, "guest_to_neighbours_A": {"Al": [2.35, 2.85], "Sc": [2.5, 2.5]}, "guest_Voronoi_volume_A3": 19.4, "largest_move_of_the_host_A": 0.24, "guest_Bader_charge_e": -1.05, "segregation_energy_eV": -1.1}}, {"form": "in place of Al, 1.9 Å from the plane (the tightest site)", "such_places_per_nm2": 1.22, "r²SCAN": {"site_without_the_guest": {"neighbours": "8 Al at a mean 2.81 Å and 3 Sc at a mean 2.88 Å", "Voronoi_volume_A3": 16.6}, "guest_off_that_site_A": 0.36, "guest_to_neighbours_A": {"Sc": [2.67, 2.79, 2.81], "Al": [2.76, 2.78, 2.88, 2.89, 3.02, 3.03, 3.28, 3.29]}, "guest_Voronoi_volume_A3": 18.0, "largest_move_of_the_host_A": 0.23, "guest_Bader_charge_e": -1.01, "segregation_energy_eV": -0.53}}], "lowest_form": {"segregation_energy_eV": {"r²SCAN": -1.52, "PBEsol": -1.27, "RPBE": -1.22}, "agreement": "The methods agree on the sign. In r²SCAN, PBEsol and RPBE the boundary binds the guest. They span 0.30 eV, or 20% of the largest."}, "cohesion": {"method": "The cell is parted at the weakest cut that was found for the clean boundary (others may be as weak) by 13 Å of vacuum, with a dipole correction, and relaxed. The change in the work of separation is the guest's energy on the faces less that in its lowest form at the boundary (Rice and Wang's measure), so a positive one strengthens it and a negative one embrittles it. This is ideal brittle parting, with no plasticity, and it matters only as far as the guest gathers there. r²SCAN relaxed 4 of the potential's forms on the faces.", "lab_check": "Too few measurements could be compared to pass or fail our changes to cohesion in conducting compounds. r²SCAN had the right sign for 0 of 2 guests that mechanical tests find to strengthen NiAl's boundaries, or for 2 of 2 with the guest left where the cut finds it. No other compound was checked.", "doubts": ["Some of these results are doubtful; see the notes after them."], "with_the_guest_in_its_lowest_form_on_or_just_under_either_face": {"form": "0.8 Å beyond the outermost plane of a face that ends in Al, with one Al site left empty 2.9 Å away", "r²SCAN": {"site_without_the_guest": {"neighbours": "5 Al at a mean 2.69 Å and 1 Sc at a mean 2.87 Å"}, "guest_off_that_site_A": 2.93, "guest_to_neighbours_A": {"Sc": [2.45, 2.6]}, "largest_move_of_the_host_A": 0.28, "change_in_work_function_eV": 0.09, "segregation_energy_eV": -4.66}, "change_in_work_of_separation_eV_per_guest": {"r²SCAN": -3.14, "PBEsol": -2.89, "RPBE": -2.98}, "at_this_coverage": {"r²SCAN": {"J_m2": -0.31, "percent_of_the_clean_work": -12.8}}, "agreement": "The methods agree on the sign. In r²SCAN, PBEsol and RPBE it lowers the work of separation of the boundary. They span 0.25 eV, or 8% of the largest."}, "with_the_guest_left_where_that_cut_finds_it": {"form": "in place of Al, 0.7 Å beneath the outermost plane of a face that ends in Al, though open to the vacuum", "r²SCAN": {"site_without_the_guest": {"neighbours": "7 Al at a mean 2.94 Å and 3 Sc at a mean 2.83 Å"}, "guest_off_that_site_A": 1.31, "guest_to_neighbours_A": {"Sc": [2.65, 2.66, 2.69], "Al": [3.61, 3.91, 3.92, 4.05, 4.06, 4.12, 4.19, 4.2, 4.22, 4.26, 4.41, 4.43, 4.49]}, "largest_move_of_the_host_A": 3.6, "change_in_work_function_eV": -0.08, "segregation_energy_eV": -4.11}, "change_in_work_of_separation_eV_per_guest": {"r²SCAN": -2.59, "PBEsol": -2.03, "RPBE": -2.38}, "at_this_coverage": {"r²SCAN": {"J_m2": -0.25, "percent_of_the_clean_work": -10.6}}, "agreement": "The methods agree on the sign. In r²SCAN, PBEsol and RPBE it lowers the work of this parting, which isn't the easiest. They span 0.56 eV, or 22% of the largest."}, "notes_on_the_results": {"doubts": ["A form that counts on the faces moves three or more of the host's atoms by over 0.6 Å in this narrow cell, so its energy may depend on the coverage. ", "In r²SCAN, on the faces, the cell without the guest is magnetic, which may be an artefact."]}}, "structure": {"about": "The lowest form at the boundary, relaxed in r²SCAN, in Å, from the guest outwards. The boundary is normal to z.", "cell": [[11.559, 7.078, 0.0], [-11.559, 7.078, 0.0], [0.0, 0.0, 25.61]], "atoms": "Cl 0.00 0.00 0.00; Sc -2.63 0.36 0.00; Sc 2.63 0.37 0.00; Sc 0.00 -1.94 1.93; Al 1.46 -2.30 -0.47; Al -1.47 -2.30 -0.47; Al 1.50 0.39 2.79; Al -1.50 0.39 2.79; Al 1.43 2.80 1.02; Al -1.43 2.80 1.02; Al 1.45 2.58 -1.74; Al -1.45 2.58 -1.74; Al 0.00 -2.16 -2.71; Al 1.44 0.22 -3.26; Al -1.44 0.21 -3.27; Al 2.87 -1.95 1.93; Al -2.87 -1.95 1.93; Al 0.00 2.72 3.52; Sc 2.89 -2.18 -2.79; Sc -2.89 -2.18 -2.79; Al 1.39 -4.42 1.09; Al -1.39 -4.42 1.09; Al 4.29 -2.08 -0.41; Al -4.29 -2.08 -0.41; Sc 0.00 2.50 -4.30; Al 1.44 -2.01 4.42; Al -1.44 -2.01 4.42; Al 4.35 0.39 2.58; Al -4.35 0.39 2.58; Al 1.42 -4.67 -1.74; Al -1.43 -4.67 -1.74; Al -4.37 2.64 0.99; Al 4.37 2.65 0.99; Al 4.22 2.57 -1.73; Sc 0.00 0.37 5.22; Al -4.22 2.57 -1.73; Al 1.39 5.11 -0.48; Al -1.40 5.11 -0.48; Sc 2.89 2.73 3.54; Sc -2.90 2.73 3.54; Al -4.29 0.23 -3.29; Al 4.29 0.23 -3.29; Sc 0.00 5.12 1.96; Al 0.00 4.86 -2.74; Al 0.00 -4.35 3.55; Al 2.88 2.50 -4.27; Al -2.89 2.50 -4.27; Sc 5.74 0.36 -0.70; Sc -5.74 0.36 -0.70; Al 1.45 -2.23 -5.16; Al -1.45 -2.23 -5.16; Al 0.00 0.14 -5.89; Al 2.90 0.35 5.18; Al -2.91 0.36 5.18; Al 2.88 5.10 1.92; Al -2.88 5.10 1.92; Sc 0.00 -4.58 -4.29; Sc 2.90 -4.36 3.54; Sc -2.90 -4.36 3.54; Sc 2.91 4.89 -2.79; Sc -2.91 4.89 -2.79; Sc 5.77 -2.01 1.96; Sc -5.77 -2.01 1.96; Al 4.33 -2.01 4.40; Al -4.33 -2.00 4.40; Sc 2.89 0.15 -5.90; Sc -2.89 0.15 -5.89; Al 0.00 -6.61 0.08; Al 5.77 -2.11 -2.69; Al -5.77 -2.11 -2.69; Al 1.45 2.74 6.05; Al -1.45 2.74 6.05; Al -1.45 5.07 4.41; Al 1.44 5.08 4.42; Al 2.88 -4.58 -4.26; Al -2.88 -4.58 -4.26; Al 4.34 -2.21 -5.16; Al -4.35 -2.22 -5.16; Al 0.00 -1.98 6.94; Al 1.45 4.84 -5.17; Al -1.45 4.84 -5.17; Al 5.77 2.70 3.52; Al -5.78 2.70 3.53; Al 1.45 2.50 -6.78; Al -1.45 2.50 -6.78; Al 7.25 -2.10 -0.41; Al -7.26 -2.09 -0.41; Al 1.45 -4.34 6.05; Al -1.46 -4.34 6.05; Sc 5.78 2.52 -4.23; Sc -5.79 2.52 -4.23; Al 7.18 0.39 2.59; Al -7.18 0.39 2.59; Al 7.15 2.66 1.00; Al -7.15 2.66 1.00; Sc 5.78 0.35 5.16; Sc -5.79 0.35 5.16; Sc 2.88 -2.00 6.95; Sc -2.89 -2.00 6.95; Al 1.45 0.39 7.66; Al -1.45 0.39 7.66; Al 4.34 2.72 6.05; Al -4.34 2.72 6.05; Sc 0.00 -2.22 -7.64; Al 7.34 2.56 -1.71; Al -7.34 2.56 -1.71; Al 7.26 0.23 -3.26; Al -7.27 0.23 -3.26; Al 5.78 0.16 -5.89; Al -5.78 0.16 -5.89; Al 1.45 -4.58 -6.77; Al -1.45 -4.58 -6.77; Al -4.34 2.51 -6.77; Al 4.34 2.51 -6.77; Al -2.90 -2.21 -7.65; Al 2.90 -2.21 -7.65; Sc 0.00 -6.70 5.19; Al -1.45 0.15 -8.41; Al 1.45 0.15 -8.41; Al 0.00 5.10 6.94; Al 4.34 -4.36 6.05; Al -4.34 -4.36 6.05; Al 7.22 -2.01 4.40; Al -7.23 -2.01 4.40; Sc 8.71 0.39 0.05; Sc -8.71 0.39 0.05; Al 4.35 0.36 7.67; Al -4.36 0.36 7.67; Sc 0.00 2.74 8.52; Sc 0.00 4.86 -7.64; Sc 2.88 5.08 6.95; Sc -2.89 5.08 6.95; Al 0.00 -6.94 -5.89; Al 7.20 -2.21 -5.16; Al -7.21 -2.22 -5.16; Al 5.78 -2.01 6.93; Al -5.78 -2.01 6.93; Al 2.87 2.74 8.57; Al -2.88 2.74 8.57; Al 4.34 0.16 -8.41; Al -4.34 0.16 -8.41; Al 2.90 4.87 -7.65; Al -2.90 4.87 -7.65; Sc 0.00 -4.34 8.52; Al 0.00 2.50 -9.28; Sc 5.78 -2.20 -7.66; Sc -5.78 -2.20 -7.66; Al 1.42 -2.05 9.67; Al -1.42 -2.05 9.67; Al 2.87 -4.34 8.57; Al -2.88 -4.34 8.57; Sc 2.89 2.51 -9.28; Sc -2.90 2.50 -9.28; Al 0.00 0.37 10.07; Al 8.66 0.36 5.18; Al -8.66 0.36 5.18; Al 7.22 2.51 -6.77; Al -7.22 2.51 -6.77; Al 0.00 -4.58 -9.28; Sc 2.89 0.34 10.03; Sc -2.90 0.34 10.03; Al 10.10 0.38 2.67; Al -10.11 0.38 2.67; Sc 8.67 0.15 -5.88; Sc -8.67 0.15 -5.88; Al 1.44 -2.26 -10.16; Al -1.45 -2.26 -10.16; Al 7.21 0.37 7.66; Al -7.22 0.37 7.66; Al 10.13 0.17 -3.22; Al -10.14 0.17 -3.22; Al 4.28 -2.08 9.56; Al -4.29 -2.08 9.56; Sc 5.78 2.71 8.59; Sc -5.78 2.71 8.59; Sc 2.89 -4.57 -9.27; Sc -2.90 -4.57 -9.27; Sc 0.00 0.10 -10.85; Al 1.42 5.03 9.67; Al -1.42 5.03 9.67; Al 7.22 0.16 -8.41; Al -7.22 0.16 -8.41; Al 5.78 2.52 -9.28; Al -5.78 2.52 -9.28; Al 2.88 0.11 -10.89; Al -2.88 0.11 -10.89; Al 1.44 4.82 -10.16; Al -4.36 -2.24 -10.22; Al 4.36 -2.24 -10.23; Al -1.45 4.82 -10.16; Al 1.43 2.71 11.09; Al -1.43 2.71 11.09; Al 5.78 0.27 10.12; Al -5.78 0.27 10.12; Al 1.43 -4.37 11.09; Al -1.43 -4.37 11.09; Al 0.00 -6.71 10.07; Al 1.40 2.48 -11.77; Al -1.41 2.48 -11.77; Al 4.21 2.66 11.09; Al -4.22 2.66 11.09; Al 7.27 -2.08 9.56; Al -7.28 -2.08 9.55; Sc 5.78 0.15 -10.85; Sc -5.78 0.15 -10.85; Al 1.38 0.15 12.34; Al -1.39 0.15 12.34; Al 4.21 -4.42 11.09; Al -4.22 -4.42 11.09; Al 10.11 0.39 7.66; Al -10.11 0.39 7.65; Al 7.20 -2.24 -10.22; Al -7.20 -2.24 -10.22; Al 1.40 -4.60 -11.77; Al -1.41 -4.60 -11.77; Al 4.39 2.56 -11.80; Al -4.39 2.56 -11.80; Sc 0.00 -6.98 -10.85; Al 0.00 -2.35 -12.76; Al 4.29 0.23 12.40; Al -4.30 0.23 12.40; Al 10.11 0.15 -8.41; Al -10.11 0.15 -8.41; Sc 8.66 0.34 10.03; Sc -8.66 0.34 10.03; Sc 2.82 -2.26 -12.77; Sc -2.83 -2.26 -12.77; Sc 5.78 -2.22 12.11; Sc -5.78 -2.22 12.11; Al 0.00 4.73 -12.76; Al 8.68 0.11 -10.89; Al -8.68 0.11 -10.89; Sc 2.82 4.82 -12.77; Sc -2.83 4.82 -12.77; Al 7.17 2.56 -11.80; Al -7.17 2.56 -11.80; Al 7.26 0.23 12.40; Al -7.27 0.23 12.40; Al 10.17 0.15 12.34; Al -10.17 0.15 12.34"}, "run_times": ["relaxations with the learned potential PET-MAD, which propose the guest's sites, 3 runs (108 to 240 atoms): 88 to 1,200 s each on 16 vCPUs (AMD EPYC).", "r²SCAN relaxation, 11 runs (108 to 240 atoms): 44 to 313 s each on 8 vCPUs (AMD EPYC, Intel Xeon).", "r²SCAN single point, with a search for lower electronic states, in the DFT code, 2 runs (108 atoms): 219 to 231 s each on 8 vCPUs (AMD EPYC).", "PBEsol stresses of the perfect crystal, for its lattice, in the DFT code (4 atoms): 5 s on 16 vCPUs (AMD EPYC).", "PBEsol single point, with a search for lower electronic states, in the DFT code, 2 runs (108 atoms): 98 to 109 s each on 8 vCPUs (AMD EPYC).", "RPBE stresses of the perfect crystal, for its lattice, in the DFT code (4 atoms): 5 s on 16 vCPUs (AMD EPYC).", "RPBE single point, with a search for lower electronic states, in the DFT code, 2 runs (108 atoms): 78 to 102 s each on 8 vCPUs (AMD EPYC).", "r²SCAN single point, with a search for lower electronic states, in the DFT code, 8 runs (240 atoms): 1,117 to 1,375 s each on 16 vCPUs (AMD EPYC, Intel Xeon).", "PBEsol single point, with a search for lower electronic states, in the DFT code, 5 runs (240 atoms): 26 to 51 s each on one H200.", "RPBE single point, with a search for lower electronic states, in the DFT code, 5 runs (240 atoms): 28 to 61 s each on one H200.", "r²SCAN relaxation, 7 runs (240 atoms): 23 to 47 s each on one H200.", "r²SCAN single point, with a search for lower electronic states, in the DFT code, 3 runs (240 atoms): 71 to 103 s each on one H200."]}